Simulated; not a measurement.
{"subject": "Diffusion of one Pt adatom on bare NiAl(110)", "series": ["Adatoms on bare NiAl(110), in which the adatom changes", "Pt adatoms on bare faces of compounds and semiconductors, in which the substrate changes"], "substrate": "The cell has Al₃₂Ni₃₂ and one adatom, in 11.43 × 9.90 Å at 125°, and is 21.6 Å high. The slab was cut from the bulk crystal, with 4 atomic layers. The lowest 2 are held at the bulk's places. Its lattice constants are r²SCAN+rVV10's. The clean slab was relaxed in each semilocal method, also from one random shake, which found nothing lower by over 0.02 eV.", "method": {"r²SCAN+rVV10": "Plane-wave PAW in the DFT code, with a cutoff of 570 eV (the middle of a smooth one), 3 × 3 k-points centred on Γ, Gaussian smearing of 0.15 eV extrapolated to zero, and a dipole correction. Sites and saddles were run without spin, unless a test of each found a lower magnetic state. Each site and saddle is converged to 0.03 eV/Å on DFT's own forces, and each saddle's DFT curvature along its path is negative or nearly zero, unless a doubt says otherwise. Forces had an SCF tolerance of 1e-6 eV an atom, which is looser than the default. Each energy had the default, and the program's search for lower electronic states.", "rev-vdW-DF2": "Converged in the same way in the same cell, with a cutoff of 420 eV. Its points began at r²SCAN+rVV10's, and it had no search of its own for other sites or paths.", "RPBE": "Converged in the same way in the same cell, with a cutoff of 420 eV. Its points began at r²SCAN+rVV10's, and it had no search of its own for other sites or paths.", "search": "The learned potential PET-OMat-S v1.0.0 and then PET-OMAD-S v1.0.0, corrected to this case's 8 r²SCAN+rVV10 points, proposed the structures. From 5 unlike places it found 2 sites and traced 2 paths between sites. Exchange with the surface's atoms isn't covered. Every energy here is DFT's, but which sites a saddle joins, and the stability of each point in other directions, rest on that corrected potential.", "left_out": "The energies have no zero-point or thermal part, and no spin–orbit coupling. The cell is neutral, and the surface has no defects but those named."}, "known_errors": ["Against 87 measured barriers on flat faces, mostly of metals, r²SCAN+rVV10's median error is 26% (0.08 eV), more often too high than too low, which misses our mark of 20%. Between cases that share an adatom or a substrate and differ by over 0.1 eV, it has the right order in 169 of 186 pairs, with a mean error of 47% of the mean difference. The measurements have errors too, and those of different laboratories sometimes differ severalfold. Only 9 of them aren't on metals (Ge(001), Si(001), TiO2(110), graphene), and there the median error is 31% (0.09 eV), or 26% in PBEsol.", "Against 26 measured adsorption energies of metal atoms, nearly all on metals, r²SCAN+rVV10's median error is 26% (0.53 eV; always guessing the measured median gives 15%), and it binds too strongly in 21. That misses our mark of 10%.", "A harder search from other starts, begun on another potential, was made for 19 random cases of this sort (4 slower ones, on the less symmetric faces above all, had not ended, and may do worse). It changed 1 of 18 barriers by over 0.03 eV (+0.12 eV), and 3 more had a value in only one of the searches. Rearranged structures are only met by chance, and it met one over 0.1 eV below the usual search's lowest in 4 of those cases. In one its lowest site was 0.1 eV (3%) lower.", "Thicker or wider slabs of this sort weren't tried with an adatom."], "meanings": "An adsorption energy is from the clean slab and the free atom, and is negative where the atom binds. A barrier for hopping is the highest saddle on the lowest route that was found from the adatom's lowest site to a copy of it, less that site's energy. A structure counts as rearranged, and not as a site, if an atom of the slab has left its place, or if the adatom lies over 2 Å below where it would touch the slab from above (by covalent radii).", "energies_eV": {"barrier for hopping, in the easiest direction": {"r²SCAN+rVV10": 0.549, "rev-vdW-DF2": 0.487, "RPBE": 0.451}, "adsorption energy": {"r²SCAN+rVV10": -5.698, "rev-vdW-DF2": -5.585, "RPBE": -4.727}}, "agreement_between_methods": ["The barrier for hopping spans 0.098 eV among these 3 methods, or 20% of their mean size.", "The adsorption energy spans 0.971 eV among these 3 methods, or 18% of their mean size.", "They agree on the sign of each energy that more than one of them gives."], "rates_per_second": {"about": "At 25, 100, 250 and 400 °C, for crossing one copy of that saddle from the site that its barrier counts from, by transition-state theory with no tunnelling or recrossing. Every method takes r²SCAN+rVV10's prefactors, which treat the adatom alone, on a held slab, as a quantum harmonic oscillator. The prefactors haven't been checked against measurements, and an error of 0.1 eV in a barrier changes a rate 49-fold at 25 °C and 5.6-fold at 400 °C.", "hopping, in the easiest direction": {"prefactor": "2.0e12, 2.0e12, 2.0e12, 2.0e12 (from vibrations of 2.4, 2.7 and 4.0 THz at the site, and 3.0 and 4.3 THz across the saddle)", "r²SCAN+rVV10": "1.1e3, 7.7e4, 1.0e7, 1.6e8", "rev-vdW-DF2": "1.2e4, 5.3e5, 4.1e7, 4.5e8", "RPBE": "4.8e4, 1.6e6, 9.1e7, 8.4e8", "fastest_over_slowest": "45, 21, 8.8, 5.4"}}, "routes_in_r²SCAN+rVV10": {"barrier for hopping, in the easiest direction": "Routes of this height span the whole plane. On the corrected potential one of them has 1 move, of 2.9 Å, and advances by (2.9, 0.0) Å."}, "sites_and_saddles_in_r²SCAN+rVV10": {"lowest site": {"nearest_neighbours_A": "2 Ni at 2.43, 2 Al at 2.47", "height_over_the_clean_slab's_outermost_atom_A": 1.54, "most_displaced_atom_of_the_slab": "Ni, by 0.30 Å", "adatom's_Bader_charge_e": -1.25, "adatom's_Hirshfeld_moment_muB": 0.0, "change_in_the_work_function_eV": -0.17, "atoms_around_the_adatom_A": "Pt 0.00 0.00 0.00; Ni 1.73 0.00 -1.71; Ni -1.73 0.00 -1.71; Al 0.00 1.96 -1.49; Al 0.00 -1.96 -1.50; Al 0.00 0.00 -3.55; Al -2.93 -2.06 -1.54; Al 2.93 2.06 -1.54; Al 2.93 -2.06 -1.54; Al -2.93 2.06 -1.54"}, "saddle of the hop": {"energy_over_the_lowest_site_eV": 0.549, "nearest_neighbours_A": "1 Al at 2.30, 1 Ni at 2.35", "height_over_the_clean_slab's_outermost_atom_A": 1.65, "most_displaced_atom_of_the_slab": "Ni, by 0.26 Å", "adatom's_Bader_charge_e": -1.09, "adatom's_Hirshfeld_moment_muB": 0.0, "change_in_the_work_function_eV": -0.17, "adatom's_rough_share_of_the_motion_along_the_path": 0.87, "atoms_around_the_adatom_A": "Pt 0.00 0.00 0.00; Al 0.66 -1.43 -1.68; Ni -0.94 0.91 -1.95; Ni 2.05 0.71 -1.77; Al -2.15 -1.23 -1.50; Al 0.63 2.75 -1.61; Al 0.62 0.72 -3.74; Ni -0.88 -3.34 -1.85; Al -2.28 2.79 -1.65; Ni -0.83 -1.30 -3.74; Al 3.50 -1.31 -1.65; Ni -3.69 0.72 -1.85"}, "other site 1": {"energy_over_the_lowest_site_eV": 0.08, "nearest_neighbours_A": "2 Al at 2.32, 2 Ni at 2.63", "height_over_the_clean_slab's_outermost_atom_A": 1.63, "most_displaced_atom_of_the_slab": "Al, by 0.18 Å", "adatom's_Bader_charge_e": -1.34, "adatom's_Hirshfeld_moment_muB": 0.0, "change_in_the_work_function_eV": -0.17, "atoms_around_the_adatom_A": "Pt 0.00 0.00 0.00; Al 1.59 -0.01 -1.69; Al -1.59 0.00 -1.69; Ni 0.00 1.99 -1.72; Ni 0.00 -1.99 -1.72; Ni 0.00 0.00 -3.76; Ni 2.95 2.04 -1.84; Ni -2.95 2.04 -1.84; Ni 2.95 -2.05 -1.84; Ni -2.95 -2.05 -1.84"}}, "clean_surface": {"work_function_eV": {"r²SCAN+rVV10": 4.87, "rev-vdW-DF2": 4.87, "RPBE": 4.61}, "top_layer's_d_band_centre_from_the_Fermi_level_eV": {"r²SCAN+rVV10": {"Ni": -1.64}}}, "free_atom": {"moment_muB": {"r²SCAN+rVV10": 2.0, "rev-vdW-DF2": 2.0, "RPBE": 2.0}, "has_fractional_occupations_in": ["rev-vdW-DF2"]}, "run_times": ["r²SCAN+rVV10 relaxation of a clean slab (64 atoms): 407 s on 16 vCPUs (AMD EPYC).", "search for sites and paths on the learned potential PET-OMat-S v1.0.0 (65 atoms): 99 s on 8 vCPUs (AMD EPYC).", "r²SCAN+rVV10 single points that steer the search in the DFT code, 2 runs (65 atoms): 16 to 17 s each on one H100.", "search for sites and paths on the learned potential PET-OMAD-S v1.0.0, corrected to the DFT points so far, 2 runs (65 atoms): 82 to 108 s each on 8 vCPUs (Intel Xeon).", "r²SCAN+rVV10 points that settle a minimum, and its search for lower states, in the DFT code, 2 runs (65 atoms): 32 to 35 s each on one H100.", "r²SCAN+rVV10 points that settle a saddle, and its search for lower states, in the DFT code (65 atoms): 58 s on one H100.", "r²SCAN+rVV10 single point of a clean slab, with the search for lower states, in the DFT code (64 atoms): 1,189 s on 16 vCPUs (Intel Xeon).", "r²SCAN+rVV10 states of a free atom in the DFT code (1 atoms): 323 s on 8 vCPUs (AMD EPYC).", "r²SCAN+rVV10 single points for the adatom's vibrations in the DFT code, 2 runs (65 atoms): 20 to 21 s each on one H100.", "rev-vdW-DF2 relaxation of a clean slab, 2 runs (64 atoms): 36 to 160 s each on 16 vCPUs (AMD EPYC).", "rev-vdW-DF2 single point of a clean slab, with the search for lower states, in the DFT code (64 atoms): 246 s on 16 vCPUs (Intel Xeon).", "rev-vdW-DF2 states of a free atom in the DFT code (1 atoms): 41 s on 8 vCPUs (AMD EPYC).", "rev-vdW-DF2 points that settle a minimum, and its search for lower states, in the DFT code, 2 runs (65 atoms): 23 to 24 s each on one H100.", "rev-vdW-DF2 points that settle a saddle, and its search for lower states, in the DFT code (65 atoms): 36 s on one H100.", "RPBE relaxation of a clean slab, 2 runs (64 atoms): 27 to 177 s each on 16 vCPUs (AMD EPYC).", "RPBE single point of a clean slab, with the search for lower states, in the DFT code (64 atoms): 148 s on 16 vCPUs (AMD EPYC).", "RPBE states of a free atom in the DFT code (1 atoms): 24 s on 8 vCPUs (AMD EPYC).", "RPBE points that settle a minimum, and its search for lower states, in the DFT code, 2 runs (65 atoms): 26 to 29 s each on one H100.", "RPBE points that settle a saddle, and its search for lower states, in the DFT code (65 atoms): 27 s on one H100."]}